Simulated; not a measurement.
{"material": "SrZr₀.₂₅Hf₀.₇₅O₃/La₀.₅Bi₀.₅Sc₀.₅Lu₀.₅O₃ on PrScO₃(001)", "family": "junctions of perovskite oxides", "design": {"substrate": "PrScO3", "face": "001", "first": "SrZr0.25Hf0.75O3", "second": "La0.5Bi0.5Sc0.5Lu0.5O3"}, "junction": "SrZr₀.₂₅Hf₀.₇₅O₃/La₀.₅Bi₀.₅Sc₀.₅Lu₀.₅O₃ on PrScO₃(001)", "structure": "perovskite", "substrate": "PrScO₃", "face": "(001)", "method": {"program": "dft", "version": "0.2.0 for most permittivities and relaxations of superlattices", "settings": "PAW at 520 eV. Each layer is relaxed in r²SCAN as a strained bulk crystal. Its band edges are those of a dielectric-dependent hybrid, which is PBE0 with its share of exact exchange set once to the inverse of the layer's electronic permittivity in r²SCAN. r²SCAN adds the shifts from a finer k-mesh and from spin–orbit coupling. The potentials at the atoms of an r²SCAN superlattice line up the two layers, whose middles are held while the interfaces relax, and the barriers are the mean of its two interfaces'."}, "check_against_measurements": {"summary": "The barrier for holes was compared with five measured junctions (Schafranek et al., 2011; Treske et al., 2015; Baniecki et al., 2017; Kim et al., 2019; Hoffmann et al., 2026), which are too few for a verdict. Two of the five are photoemission values that their authors think 0.3 and 0.4 eV too small, and two more junctions were left out since laboratories disagree. Its mean error was 0.58 eV in a value, more than the measured values' mean size of 0.34 eV, and 0.43 eV in a change between two junctions, which beats predicting no change (0.73 eV) only through one of the five. Two barriers calculated as 1.1 eV were measured as 0.16 and 0.30 eV, and one calculated as −0.54 eV as 0.15 eV. HSE06, which hadn't been chosen beforehand, did better on the same five, with 0.37 eV in a value and 0.16 eV in a change. The barrier for electrons did worse than predicting no change, with a mean error of 1.2 eV on six junctions, whose values were derived from valence offsets and gaps, or from tunnelling fits that their authors call underestimates (Kim et al., 2017 and 2019; Cho et al., 2021). Alloys and the gaps are unchecked.", "properties": {"barrier for holes": {"bar": "missed, with too few cases, an error in a change of 0.43 eV, against a bar of 0.35 and 0.73 for predicting no change, and an error in a value of 0.58 eV, against a bar of 0.17", "least_change_taken_as_resolved": "0.75 eV"}}, "failed": {"barrier for electrons": "an error in a change of 0.83 eV, against a bar of 0.13 and 0.27 for predicting no change"}}, "warnings": "An alloy is one small ordered cell, the interfaces are undoped, and the atoms don't vibrate. Whether a layer could be grown, or would relax its strain, separate or take another structure, is untested. Each bulk layer keeps a centre of inversion, so a ferroelectric is calculated unpolarised. The superlattice's free planes can polarise. In five junctions with a titanate, barring their moves in the plane changed the r²SCAN line-up by up to 0.05 eV. Relaxed in the DFT code's r²SCAN, eleven alloys' lattice constants lay from 0.1% below to 0.8% above the interpolated ones, so an alloy's strains can be out by that much. Two B cations in equal amounts are in rock-salt order, whose gap may be far from a random alloy's. The layers share an AO plane at one interface and a BO₂ plane at the other, and the barriers are the mean of the two. Those planes leave no charge even where the cations' valences differ, so any electron gas is left out.", "definitions": "The barrier for electrons is the second layer's conduction edge less the first's, and that for holes is the first's valence edge less the second's. Of the four methods, the last is the result, and the only one that the check against measurements speaks of. The substrate only sets the lattice in the plane. Strain is positive under tension, against a lattice that in an alloy is interpolated linearly between calculated ones.", "barriers_from_the_first_layer_into_the_second_eV": {"r²SCAN": {"electrons": -0.238, "holes": -0.767}, "HSE06": {"electrons": -0.304, "holes": -1.029}, "dielectric-dependent hybrid": {"electrons": -0.45, "holes": -1.242}, "that hybrid with spin–orbit coupling": {"electrons": -1.098, "holes": -1.224}}, "calculated_alignment": "straddling (type I)", "layers": [{"material": "SrZr₀.₂₅Hf₀.₇₅O₃", "is_an_ordered_model_of_an_alloy": true, "strains_along_the_cell_vectors_in_the_plane_percent": [-1.38, -1.38], "principal_strains_in_the_plane_percent": [-1.38, -1.38], "strain_along_the_growth_percent": 0.92, "mean_bonds_A": {"Zr–O": 2.087, "Hf–O": 2.074}, "mean_B_O_B_angles_degrees": {"in the plane": 155.3, "across the plane": 159.3}, "electronic_permittivity_r2scan": 4.13, "share_of_exact_exchange": 0.242, "orbitals_of_the_edges_r2scan": {"valence": {"O 2p": 0.979, "Hf 5p": 0.008, "Hf 4f": 0.008}, "conduction": {"O 2p": 0.027, "Zr 4d": 0.356, "Hf 5d": 0.617}}, "gap_eV": {"r²SCAN": 4.549, "HSE06": 5.626, "dielectric-dependent hybrid": 6.298, "that hybrid with spin–orbit coupling": 6.223}, "structure_before_relaxing_A": {"symbols": ["O", "O", "O", "O", "O", "O", "O", "O", "O", "O", "O", "O", "Zr", "Hf", "Hf", "Hf", "Sr", "Sr", "Sr", "Sr"], "cell": [[5.708, 0.0, 0.0], [0.0, 5.708, 0.0], [0.0, 0.0, 8.253638]], "positions": [[1.2843, 1.5697, -0.206353], [4.1383, 1.2843, 0.206353], [1.5697, 4.4237, -0.206353], [4.4237, 4.1383, 0.206353], [0.285384, 0.0, 2.06341], [2.568616, 2.854, 2.06341], [1.2843, 1.5697, 4.333172], [4.1383, 1.2843, 3.920466], [1.5697, 4.4237, 4.333172], [4.4237, 4.1383, 3.920466], [-0.285384, 0.0, 6.190229], [3.139384, 2.854, 6.190229], [0.0, 0.0, 0.0], [2.854, 2.854, 0.0], [0.0, 0.0, 4.126819], [2.854, 2.854, 4.126819], [2.854, 0.0, 2.06341], [0.0, 2.854, 2.06341], [2.854, 0.0, 6.190229], [0.0, 2.854, 6.190229]]}, "structure_after_relaxing_A": {"symbols": ["O", "O", "O", "O", "O", "O", "O", "O", "O", "O", "O", "O", "Zr", "Hf", "Hf", "Hf", "Sr", "Sr", "Sr", "Sr"], "cell": [[5.708, 0.0, 0.0], [0.0, 5.708, 0.0], [-0.000304, -0.00093, 8.260173]], "positions": [[1.181872, 1.681654, 7.977918], [4.02476, 1.180918, 0.280146], [1.682936, 4.526152, 7.980028], [4.525824, 4.025416, 0.282255], [0.369702, 0.085221, 2.074679], [2.488366, 2.935876, 2.065842], [1.197442, 1.656862, 4.411941], [4.051074, 1.19697, 3.850171], [1.656622, 4.5101, 4.410002], [4.510254, 4.050208, 3.848232], [5.337994, -0.086151, 6.185495], [3.21933, 2.771194, 6.194332], [0.0, -0.0, 0.0], [2.854, 2.854, 0.0], [-0.000152, -0.000465, 4.130087], [2.853848, 2.853535, 4.130087], [2.878743, -0.155898, 2.07134], [-0.024273, 2.699051, 2.071828], [2.828953, 0.154968, 6.188834], [0.023969, 3.008019, 6.188346]]}}, {"material": "La₀.₅Bi₀.₅Sc₀.₅Lu₀.₅O₃", "is_an_ordered_model_of_an_alloy": true, "strains_along_the_cell_vectors_in_the_plane_percent": [-1.7, -1.7], "principal_strains_in_the_plane_percent": [-1.7, -1.7], "strain_along_the_growth_percent": 1.78, "mean_bonds_A": {"Sc–O": 2.11, "Lu–O": 2.198}, "mean_B_O_B_angles_degrees": {"in the plane": 142.1, "across the plane": 144.7}, "electronic_permittivity_r2scan": 5.14, "share_of_exact_exchange": 0.195, "orbitals_of_the_edges_r2scan": {"valence": {"O 2p": 0.792, "Lu 4f": 0.038, "La 4f": 0.008, "Bi 6s": 0.149}, "conduction": {"O 2s": 0.064, "O 2p": 0.158, "Sc 3d": 0.114, "Lu 5d": 0.087, "La 5d": 0.018, "La 4f": 0.026, "Bi 6s": 0.007, "Bi 6p": 0.514}}, "gap_eV": {"r²SCAN": 3.544, "HSE06": 4.294, "dielectric-dependent hybrid": 4.605, "that hybrid with spin–orbit coupling": 3.9}, "structure_before_relaxing_A": {"symbols": ["O", "O", "O", "O", "O", "O", "O", "O", "O", "O", "O", "O", "Sc", "Lu", "Lu", "Sc", "La", "Bi", "La", "Bi"], "cell": [[5.708, 0.0, 0.0], [0.0, 5.708, 0.0], [0.0, 0.0, 8.298174]], "positions": [[1.2843, 1.5697, -0.207438], [4.1383, 1.2843, 0.207438], [1.5697, 4.4237, -0.207438], [4.4237, 4.1383, 0.207438], [0.285423, 0.0, 2.074544], [2.568577, 2.854, 2.074544], [1.2843, 1.5697, 4.356525], [4.1383, 1.2843, 3.941649], [1.5697, 4.4237, 4.356525], [4.4237, 4.1383, 3.941649], [-0.285423, 0.0, 6.223631], [3.139423, 2.854, 6.223631], [0.0, 0.0, 0.0], [2.854, 2.854, 0.0], [0.0, 0.0, 4.149087], [2.854, 2.854, 4.149087], [2.854, 0.0, 2.074544], [0.0, 2.854, 2.074544], [2.854, 0.0, 6.223631], [0.0, 2.854, 6.223631]]}, "structure_after_relaxing_A": {"symbols": ["O", "O", "O", "O", "O", "O", "O", "O", "O", "O", "O", "O", "Sc", "Lu", "Lu", "Sc", "La", "Bi", "La", "Bi"], "cell": [[5.708, 0.0, 0.0], [0.0, 5.708, 0.0], [0.024204, 0.033901, 8.358833]], "positions": [[1.082134, 1.765232, 7.797947], [3.947391, 1.03883, 0.394938], [1.784813, 4.703071, 7.963894], [4.65007, 3.976669, 0.560886], [0.592686, 0.208359, 2.044184], [2.172126, 3.039766, 2.128969], [1.16087, 1.79166, 4.765461], [3.875981, 1.114845, 3.790228], [1.856223, 4.627056, 4.568605], [4.571334, 3.950241, 3.593372], [5.139518, -0.174458, 6.314649], [3.560078, 2.702135, 6.229864], [0.0, 0.0, -0.0], [2.854, 2.854, 0.0], [0.012102, 0.01695, 4.179416], [2.866102, 2.87095, 4.179416], [2.906557, -0.225949, 2.095941], [-0.066414, 2.679182, 2.080795], [2.825647, 0.25985, 6.262892], [0.090618, 3.062719, 6.278038]]}}], "superlattice": {"thicknesses_A": {"La₀.₅Bi₀.₅Sc₀.₅Lu₀.₅O₃": 23.0, "SrZr₀.₂₅Hf₀.₇₅O₃": 26.8}, "atoms_held": [1, 3, 6, 8, 11, 14, 17, 20, 23, 26, 29, 31, 34, 36, 39, 42, 45, 48, 51, 53, 56, 59, 63, 66, 70, 73, 76, 79, 82, 85, 89, 92, 95, 98, 102, 105, 108, 111, 115, 118], "structure_before_relaxing_A": {"symbols": ["O", "O", "O", "O", "O", "O", "O", "O", "O", "O", "O", "O", "O", "O", "O", "O", "O", "O", "O", "O", "O", "O", "O", "O", "O", "O", "O", "O", "O", "O", "O", "O", "O", "Sc", "Sc", "Sc", "Lu", "Lu", "Lu", "Lu", "Lu", "Sc", "Sc", "Sc", "La", "La", "La", "Bi", "Bi", "Bi", "La", "La", "Bi", "Bi", "Bi", "O", "O", "O", "O", "O", "O", "O", "O", "O", "O", "O", "O", "O", "O", "O", "O", "O", "O", "O", "O", "O", "O", "O", "O", "O", "O", "O", "O", "O", "O", "O", "O", "O", "O", "O", "O", "O", "O", "O", "Zr", "Zr", "Zr", "Hf", "Hf", "Hf", "Hf", "Hf", "Hf", "Hf", "Hf", "Hf", "Hf", "Sr", "Sr", "Sr", "Sr", "Sr", "Sr", "Sr", "Sr", "Sr", "Sr", "Sr", "Sr", "Sr"], "cell": [[5.708, 0.0, 0.0], [0.0, 5.708, 0.0], [0.065573, 0.090205, 49.832353]], "positions": [[1.123503, 1.821536, 49.271467], [1.082134, 1.765232, 7.797947], [1.106338, 1.799133, 16.15678], [3.971595, 1.072731, 8.753771], [3.995799, 1.106632, 17.112604], [1.826182, 4.759375, 49.437414], [1.784813, 4.703071, 7.963894], [1.809017, 4.736972, 16.322727], [4.674274, 4.01057, 8.919719], [4.698478, 4.044471, 17.278552], [0.592686, 0.208359, 2.044184], [0.61689, 0.24226, 10.403017], [0.641094, 0.276161, 18.76185], [2.172126, 3.039766, 2.128969], [2.19633, 3.073667, 10.487802], [2.220534, 3.107568, 18.846635], [1.16087, 1.79166, 4.765461], [1.185074, 1.825561, 13.124294], [1.209278, 1.859462, 21.483127], [3.875981, 1.114845, 3.790228], [3.900185, 1.148746, 12.149061], [3.924389, 1.182647, 20.507894], [1.856223, 4.627056, 4.568605], [1.880427, 4.660957, 12.927438], [1.904631, 4.694858, 21.286271], [4.571334, 3.950241, 3.593372], [4.595538, 3.984142, 11.952205], [4.619742, 4.018043, 20.311038], [5.139518, 5.533542, 6.314649], [5.163722, 5.567443, 14.673482], [3.560078, 2.702135, 6.229864], [3.584282, 2.736036, 14.588697], [3.608486, 2.769937, 22.94753], [0.0, 0.0, 0.0], [0.024204, 0.033901, 8.358833], [0.048408, 0.067802, 16.717666], [2.878204, 2.887901, 8.358833], [2.902408, 2.921802, 16.717666], [0.012102, 0.01695, 4.179416], [0.036306, 0.050851, 12.538249], [0.06051, 0.084752, 20.897082], [2.866102, 2.87095, 4.179416], [2.890306, 2.904851, 12.538249], [2.91451, 2.938752, 20.897082], [2.906557, 5.482051, 2.095941], [2.930761, 5.515952, 10.454774], [2.954965, 5.549853, 18.813607], [5.641586, 2.679182, 2.080795], [5.66579, 2.713083, 10.439628], [5.689994, 2.746984, 18.798461], [2.825647, 0.25985, 6.262892], [2.849851, 0.293751, 14.621725], [0.090618, 3.062719, 6.278038], [0.114822, 3.09662, 14.636871], [0.139026, 3.130521, 22.995704], [1.248661, 1.775579, 24.769579], [1.248357, 1.774649, 33.029752], [1.248053, 1.773719, 41.289925], [4.091245, 1.273913, 25.33198], [4.090941, 1.272983, 33.592153], [4.090637, 1.272053, 41.852326], [4.02476, 1.180918, 0.280146], [1.749725, 4.620077, 24.771689], [1.749421, 4.619147, 33.031862], [1.749117, 4.618217, 41.292035], [4.592309, 4.118411, 25.334089], [4.592005, 4.117481, 33.594262], [4.591701, 4.116551, 41.854435], [4.525824, 4.025416, 0.282255], [0.436187, 0.178216, 27.126513], [0.435883, 0.177286, 35.386686], [0.435579, 0.176356, 43.646859], [2.554851, 3.028871, 27.117676], [2.554547, 3.027941, 35.377849], [2.554243, 3.027011, 43.638022], [1.263927, 1.749857, 29.463775], [1.263623, 1.748927, 37.723948], [1.263319, 1.747997, 45.984121], [4.117559, 1.289965, 28.902005], [4.117255, 1.289035, 37.162178], [4.116951, 1.288105, 45.422351], [1.723107, 4.603095, 29.461836], [1.722803, 4.602165, 37.722009], [1.722499, 4.601235, 45.982182], [4.576739, 4.143203, 28.900066], [4.576435, 4.142273, 37.160239], [4.576131, 4.141343, 45.420412], [5.404783, 5.715774, 22.977156], [5.404479, 5.714844, 31.237329], [5.404175, 5.713914, 39.497502], [5.403871, 5.712984, 47.757675], [3.285815, 2.864189, 31.246166], [3.285511, 2.863259, 39.506339], [3.285207, 2.862329, 47.766512], [0.066485, 0.092995, 25.051834], [0.066181, 0.092065, 33.312007], [0.065877, 0.091135, 41.57218], [2.920485, 2.946995, 25.051834], [2.920181, 2.946065, 33.312007], [2.919877, 2.945135, 41.57218], [2.854, 2.854, -0.0], [0.066333, 0.09253, 29.181921], [0.066029, 0.0916, 37.442094], [0.065725, 0.09067, 45.702267], [2.920333, 2.94653, 29.181921], [2.920029, 2.9456, 37.442094], [2.919725, 2.94467, 45.702267], [2.945228, 5.645097, 27.123174], [2.944924, 5.644167, 35.383347], [2.94462, 5.643237, 43.64352], [0.042212, 2.792046, 27.123662], [5.749908, 2.791116, 35.383835], [5.749604, 2.790186, 43.644008], [2.895742, 0.248893, 22.980495], [2.895438, 0.247963, 31.240668], [2.895134, 0.247033, 39.500841], [2.89483, 0.246103, 47.761014], [0.090454, 3.101014, 31.24018], [0.09015, 3.100084, 39.500353], [0.089846, 3.099154, 47.760526]]}, "structure_after_relaxing_A": {"symbols": ["O", "O", "O", "O", "O", "O", "O", "O", "O", "O", "O", "O", "O", "O", "O", "O", "O", "O", "O", "O", "O", "O", "O", "O", "O", "O", "O", "O", "O", "O", "O", "O", "O", "Sc", "Sc", "Sc", "Lu", "Lu", "Lu", "Lu", "Lu", "Sc", "Sc", "Sc", "La", "La", "La", "Bi", "Bi", "Bi", "La", "La", "Bi", "Bi", "Bi", "O", "O", "O", "O", "O", "O", "O", "O", "O", "O", "O", "O", "O", "O", "O", "O", "O", "O", "O", "O", "O", "O", "O", "O", "O", "O", "O", "O", "O", "O", "O", "O", "O", "O", "O", "O", "O", "O", "O", "Zr", "Zr", "Zr", "Hf", "Hf", "Hf", "Hf", "Hf", "Hf", "Hf", "Hf", "Hf", "Hf", "Sr", "Sr", "Sr", "Sr", "Sr", "Sr", "Sr", "Sr", "Sr", "Sr", "Sr", "Sr", "Sr"], "cell": [[5.708, 0.0, 0.0], [0.0, 5.708, 0.0], [0.065573, 0.090205, 49.832353]], "positions": [[1.223462, 1.827601, 49.532506], [1.082134, 1.765232, 7.797947], [1.099548, 1.796542, 16.159897], [3.971595, 1.072731, 8.753771], [3.969556, 1.085446, 17.097338], [1.821132, 4.683083, 49.591055], [1.784813, 4.703071, 7.963894], [1.799109, 4.730996, 16.318937], [4.674274, 4.01057, 8.919719], [4.695279, 4.037311, 17.296712], [0.556445, 0.227102, 2.060071], [0.61689, 0.24226, 10.403017], [0.622525, 0.268938, 18.763855], [2.244377, 3.007455, 2.074215], [2.19633, 3.073667, 10.487802], [2.204751, 3.122071, 18.847133], [1.173125, 1.782487, 4.754787], [1.185074, 1.825561, 13.124294], [1.150455, 1.850753, 21.429938], [3.89309, 1.119005, 3.761677], [3.900185, 1.148746, 12.149061], [3.848486, 1.151153, 20.525976], [1.879192, 4.636126, 4.515628], [1.880427, 4.660957, 12.927438], [1.683594, 4.530132, 21.393259], [4.568844, 3.945466, 3.551813], [4.595538, 3.984142, 11.952205], [4.561957, 4.016515, 20.349806], [5.136975, 5.537344, 6.312455], [5.163722, 5.567443, 14.673482], [3.56369, 2.694846, 6.218945], [3.584282, 2.736036, 14.588697], [3.527343, 2.855817, 23.003646], [0.040978, 0.019502, 3e-05], [0.024204, 0.033901, 8.358833], [0.03942, 0.067957, 16.716316], [2.878204, 2.887901, 8.358833], [2.89829, 2.918705, 16.720853], [0.003697, -0.003243, 4.177347], [0.036306, 0.050851, 12.538249], [0.016504, 0.10643, 20.88947], [2.888454, 2.871623, 4.151847], [2.890306, 2.904851, 12.538249], [2.883352, 2.917396, 20.943373], [2.89384, 5.497303, 2.084782], [2.930761, 5.515952, 10.454774], [2.940941, 5.547569, 18.798485], [5.642671, 2.644633, 1.983412], [5.66579, 2.713083, 10.439628], [5.694792, 2.768772, 18.836825], [2.820198, 0.255526, 6.250609], [2.849851, 0.293751, 14.621725], [0.094005, 3.038125, 6.262572], [0.114822, 3.09662, 14.636871], [0.202504, 3.206801, 22.906246], [1.25708, 1.810269, 24.620629], [1.248357, 1.774649, 33.029752], [1.245959, 1.778113, 41.296823], [4.111559, 1.313078, 25.408537], [4.090941, 1.272983, 33.592153], [4.086956, 1.274565, 41.857639], [4.018939, 1.210053, 0.423582], [1.735627, 4.614639, 24.744945], [1.749421, 4.619147, 33.031862], [1.749651, 4.62239, 41.30182], [4.552542, 4.186516, 25.474084], [4.592005, 4.117481, 33.594262], [4.590602, 4.117917, 41.86058], [4.542793, 4.016988, 0.468991], [0.483034, 0.224902, 27.122715], [0.435883, 0.177286, 35.386686], [0.427304, 0.185112, 43.662484], [2.530963, 3.011213, 27.108747], [2.554547, 3.027941, 35.377849], [2.554701, 3.027713, 43.650285], [1.275853, 1.751641, 29.484586], [1.263623, 1.748927, 37.723948], [1.266403, 1.756798, 46.011424], [4.1365, 1.307412, 28.903193], [4.117255, 1.289035, 37.162178], [4.11264, 1.299385, 45.443712], [1.724516, 4.60324, 29.457386], [1.722803, 4.602165, 37.722009], [1.720369, 4.606584, 45.998103], [4.569875, 4.164295, 28.885362], [4.576435, 4.142273, 37.160239], [4.571387, 4.149099, 45.428826], [5.272045, 5.596763, 23.044614], [5.409233, 5.714698, 31.23451], [5.404175, 5.713914, 39.497502], [5.384723, 5.694891, 47.782003], [3.290013, 2.871946, 31.244107], [3.285511, 2.863259, 39.506339], [3.301676, 2.882944, 47.798389], [0.043139, 0.111447, 25.045114], [0.066181, 0.092065, 33.312007], [0.064875, 0.09414, 41.585629], [2.974315, 2.973289, 25.043653], [2.920181, 2.946065, 33.312007], [2.919319, 2.948128, 41.573512], [2.80896, 2.858999, -0.01369], [0.079069, 0.100533, 29.176362], [0.066029, 0.0916, 37.442094], [0.056017, 0.101889, 45.745543], [2.922247, 2.947669, 29.175553], [2.920029, 2.9456, 37.442094], [2.916908, 2.956023, 45.704284], [2.964127, 5.641065, 27.144932], [2.944924, 5.644167, 35.383347], [2.940184, 5.653273, 43.655293], [0.04751, 2.79876, 27.145202], [5.749908, 2.791116, 35.383835], [5.746413, 2.79536, 43.65431], [2.847998, 0.307452, 22.952722], [2.899565, 0.248754, 31.240879], [2.895134, 0.247033, 39.500841], [2.891025, 0.258498, 47.766223], [0.092023, 3.104622, 31.243345], [0.09015, 3.100084, 39.500353], [0.086842, 3.132475, 47.763912]]}}, "run_times": ["r²SCAN relaxation of a strained layer in the DFT code, 4 runs (20 atoms): 115 to 303 s each on 16 vCPUs (Intel Xeon).", "r²SCAN bands and permittivity of a strained layer in the DFT code, 2 runs (20 atoms): 211 to 246 s each on 16 vCPUs (Intel Xeon).", "r²SCAN, HSE06, dielectric-dependent hybrid and spin–orbit levels of a strained layer in the DFT code, 2 runs (20 atoms): 326 to 391 s each on 16 vCPUs (Intel Xeon).", "r²SCAN relaxation of the superlattice (120 atoms): 417 s on 16 vCPUs (Intel Xeon)."]}